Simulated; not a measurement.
{"film": "borosilicate glass with four B to 15 Si", "gas": "H₂", "bond": "B–O", "reaction": "B–O + H₂ → B–H + H–O", "method": "Plane-wave PAW DFT in VASP 6.6.1, at Γ, in fixed periodic cells with one molecule and no spin. The learned potential PET-MAD, with D3(BJ), proposed paths from each bond's roomiest sides, chose the bonds that DFT repeats, and chose the optimiser's steps. r²SCAN+rVV10 converged every minimum and saddle on its own forces at 400 eV, and relaxed down both sides of each saddle. Vibrations, and the energies that an outcome or a doubt quotes, are also at those settings. The other energies are single points at those structures, at 600 eV and with harder PAW datasets for most non-metals, in r²SCAN+rVV10, r²SCAN, rev-vdW-DF2 and PBE0-D3(BJ), of which the last three may prefer other structures. The top and the products were also tried as a triplet and with opposed spins, in r²SCAN+rVV10.", "cells": "The film is modelled by 5 periodic cells, with no surface, which were chosen from 12 for a low energy and a wide gap. Each was built from chosen groups, with no dangling bond, by Wooten, Winer and Weaire's bond switching on our own rough springs, at a chosen 2.12 g/cm³, so its chemistry is assumed, and a deposited film has more defects. The learned potential PET-MAD-S 1.6 then relaxed each, with or without a brief anneal, and kept whichever of 40 or more local disturbances lowered it, and r²SCAN+rVV10 relaxed it to zero stress. This record uses 3 of them, with their atoms relaxed again in VASP.", "atoms_in_a_cell": {"Si": 30, "B": 8, "O": 72}, "check_against_measurements": "These reactions missed our check against the literature, which is thin, and covers only H₂O and H₂ at Si–O, Ge–O, Si–Si and Si–N. With zero-point energies, r²SCAN+rVV10's lowest energies of reaction were 0.5 to 1.6 eV under four measured enthalpies, in silica, a sodium silicate and amorphous silicon, with one sign right. That mean error of 1.1 eV, or 530% of their size, misses both our first mark of 35% and the looser 0.3 eV that replaced it. Looking afterwards, we found each measured value between our lowest and typical ones, so these quickly made cells' most strained bonds are probably weaker than those that such measurements see. Only two of three measured orders were right, as H₂ came out harder to free from silicon than from its nitride. Two barriers met their mark of 25% on average, which says little: H₂'s release from silicon was 36% too high, and SiO₂'s typical barrier for H₂O matched a value that a model only extrapolates from the growth of cracks.", "known_errors": "In 14 such reactions of small molecules, all four functionals put the top too low against CCSD(T), by 0.16 to 0.23 eV on average (12 to 18%). So their agreement doesn't bound the error, and a rate may be 10³ to 10⁴ times too high at 25 °C, though tunnelling would raise the true one. Their energies of reaction were 0.03 to 0.05 eV off (4 to 8%). At 26 bonds in films, none of them a sulphide or selenide, our second DFT code agreed in r²SCAN+rVV10 to about 0.01 eV (1 to 2%). So did a 2×2×2 mesh, but for In₂O₃ and silicon's Si–Si, where it was 0.05 to 0.08 eV higher (3 to 13%). The search can miss the molecule's lowest pose near a bond, which leaves a barrier too low. The rest is by the learned potential. In a cell twice as wide, tops moved by 0.05 eV on average (3%) and products by 0.08 eV (13%), mostly down. The choice of random bonds leaves a typical value unsure by about 0.2 eV (11% of a top, and 27% of an energy of reaction), and a lowest value depends on these cells' few most strained bonds. In eight cases of silicon's compounds with no metal, a search with twice the effort moved no lowest or median top or energy of reaction by over 0.07 eV (7% of their mean size).", "definitions": "The molecule H–Y splits across one of the film's bonds M–X, to give M–Y and X–H. Here M is B, X is O, and Y is the molecule's other H. Energies over the free gas include the strain of making room in a cell of fixed volume, which a surface would spare, and which can outweigh the bonds' own energies in a dense film or for a large molecule. The molecule reacts alone, inside the film. A second molecule, a surface, a charge or a radical can lower the barrier greatly. Other reactions, as where H goes to an atom that isn't bonded to M, weren't searched, and may be easier or end lower. These products too may lie lower once they have moved further apart. The top is the path's highest saddle, and the barrier counts from the lowest minimum found before it, which is usually the intact molecule near the bond or bound to M. Its way through the film to that minimum isn't included, and may be the slower step. The potential also proposed other forms of the molecule and of the products near the path's two ends, and the ways between those and the path weren't followed. The energy of reaction is that of the products' lowest form found. Where the film relaxed lower once the gas was taken away, energies count from that. Rates are for one bond, by harmonic transition-state theory, with no tunnelling or back reaction. Only the molecule, M, X and X's own H vibrate, none more softly than 60 cm⁻¹. A prefactor goes with the barrier as given, and so holds the zero-point term. The rate at 1 bar is the rate once there times the chance that a molecule is there, in equilibrium with an ideal gas, and free energies have each gas at 1 bar. The film needn't last at these temperatures.", "search": "The cells have 72 such bonds. The potential searched 24 at random, and 24 more whose tops or products were their cell's lowest in a quicker look at the rest. At the random ones it found a saddle at 24. Those counts aren't DFT's.", "summary_eV": {"the lowest top over the free gas": {"r²SCAN+rVV10": 1.79, "r²SCAN": 1.87, "rev-vdW-DF2": 1.76, "PBE0-D3(BJ)": 1.74}, "the barrier at the bond with the lowest top": {"r²SCAN+rVV10": 1.86, "r²SCAN": 1.86, "rev-vdW-DF2": 1.8, "PBE0-D3(BJ)": 1.82}, "the lowest energy of reaction": {"r²SCAN+rVV10": 0.36, "r²SCAN": 0.44, "rev-vdW-DF2": 0.36, "PBE0-D3(BJ)": 0.31}, "a typical top over the free gas": {"r²SCAN+rVV10": 2.05, "r²SCAN": 2.14, "rev-vdW-DF2": 2.02, "PBE0-D3(BJ)": 2.0, "note": "It's over 3 bonds. M and X stay bonded at 2 of them."}, "a typical barrier": {"r²SCAN+rVV10": 1.94, "r²SCAN": 1.95, "rev-vdW-DF2": 1.92, "PBE0-D3(BJ)": 1.9, "note": "It's over 3 bonds. M and X stay bonded at 2 of them."}, "a typical energy of reaction": {"r²SCAN+rVV10": 0.95, "r²SCAN": 1.05, "rev-vdW-DF2": 0.93, "PBE0-D3(BJ)": 0.89, "note": "It's over 3 bonds. M and X stay bonded at 2 of them."}}, "methods_agree_on": {"the sign of the lowest energy of reaction": true, "the sign of a typical energy of reaction": true, "the order of the bonds' tops": true, "the order of their energies of reaction": true}, "bonds": [{"cell": 1, "atoms_M_and_X": [31, 70], "chosen_for": "a low top", "outcome": "The path has one saddle. M and X stay bonded in the products.", "over_the_free_gas_and_the_bare_film_eV": {"before the top": {"r²SCAN+rVV10": -0.07, "r²SCAN": 0.01, "rev-vdW-DF2": -0.08, "PBE0-D3(BJ)": -0.09}, "top": {"r²SCAN+rVV10": 1.84, "r²SCAN": 1.94, "rev-vdW-DF2": 1.81, "PBE0-D3(BJ)": 1.8}, "products": {"r²SCAN+rVV10": 0.88, "r²SCAN": 0.97, "rev-vdW-DF2": 0.88, "PBE0-D3(BJ)": 0.82}}, "barrier_eV": {"r²SCAN+rVV10": 1.91, "r²SCAN": 1.93, "rev-vdW-DF2": 1.88, "PBE0-D3(BJ)": 1.89}, "r²SCAN+rVV10": {"zero-point_energies_to_add_eV": {"before the top": 0.05, "top": 0.13, "products": 0.27}, "top's_imaginary_wavenumber_with_the_rest_of_the_film_held_per_cm": 1334, "bare_film": {"M's_neighbours_Å": "O 1.36, O 1.36, O 1.37", "X's_neighbours_Å": "B 1.37, Si 1.63", "angles_at_X_from_M_degrees": [125], "distances_Å": {"M–X": 1.37}, "Bader_charges": {"M": 2.42, "X": -1.63}, "gap_at_Γ_eV": {"r²SCAN+rVV10": 6.2, "PBE0-D3(BJ)": 8.24}}, "before the top": {"distances_Å": {"M–X": 1.37, "M–Y": 2.93, "Y–H": 0.74, "X–H": 3.15}, "Bader_charges": {"M": 2.42, "X": -1.63, "Y": 0.01, "H": 0.0}, "Y's_neighbours_Å": "H 0.74", "gap_at_Γ_eV": {"r²SCAN+rVV10": 6.24, "PBE0-D3(BJ)": 8.29}}, "top": {"distances_Å": {"M–X": 1.59, "M–Y": 1.35, "Y–H": 1.08, "X–H": 1.18}, "Bader_charges": {"M": 2.36, "X": -1.54, "Y": -0.53, "H": 0.53}, "gap_at_Γ_eV": {"r²SCAN+rVV10": 6.23, "PBE0-D3(BJ)": 8.15}}, "products": {"distances_Å": {"M–X": 1.74, "M–Y": 1.2, "Y–H": 2.21, "X–H": 0.97}, "Bader_charges": {"M": 2.28, "X": -1.46, "Y": -0.64, "H": 0.66}, "Y's_neighbours_Å": "B 1.20", "gap_at_Γ_eV": {"r²SCAN+rVV10": 5.66, "PBE0-D3(BJ)": 7.52}}, "atoms_about_M_at_the_top_Å": "B(M) 0.00 0.00 0.00; H(Y) 0.66 0.35 1.12; O -0.17 -1.37 -0.09; O 0.51 0.70 -1.09; H(H) -0.31 0.80 1.23; O(X) -1.28 0.75 0.56; B 1.38 0.31 -2.07; Si -0.87 -2.45 -1.07; Si -2.73 1.17 -0.09; O 3.08 -0.96 0.28; O 1.55 -1.68 2.29; O -1.11 -1.58 2.80; O -3.40 -0.23 -0.56; O -2.52 2.16 -1.34; O -3.62 1.87 1.08", "rates": {"25 °C": {"log10_prefactor_per_s": 10.0, "log10_rate_once_there_per_s": -22.3, "log10_rate_at_1_bar_per_s": -25.8, "its_range_over_the_methods": [-27.4, -25.1], "free_energy_of_reaction_eV": 1.43}, "400 °C": {"log10_prefactor_per_s": 10.1, "log10_rate_once_there_per_s": -4.2, "log10_rate_at_1_bar_per_s": -7.8, "its_range_over_the_methods": [-8.5, -7.5], "free_energy_of_reaction_eV": 1.89}, "900 °C": {"log10_prefactor_per_s": 9.9, "log10_rate_once_there_per_s": 1.7, "log10_rate_at_1_bar_per_s": -1.7, "its_range_over_the_methods": [-2.1, -1.5], "free_energy_of_reaction_eV": 2.51}}}}, {"cell": 1, "atoms_M_and_X": [34, 56], "chosen_for": "being typical", "outcome": "The path has one saddle. M and X stay bonded in the products.", "over_the_free_gas_and_the_bare_film_eV": {"before the top": {"r²SCAN+rVV10": -0.12, "r²SCAN": -0.04, "rev-vdW-DF2": -0.15, "PBE0-D3(BJ)": -0.14}, "top": {"r²SCAN+rVV10": 2.05, "r²SCAN": 2.13, "rev-vdW-DF2": 2.04, "PBE0-D3(BJ)": 1.98}, "products": {"r²SCAN+rVV10": 0.9, "r²SCAN": 0.99, "rev-vdW-DF2": 0.88, "PBE0-D3(BJ)": 0.81}}, "barrier_eV": {"r²SCAN+rVV10": 2.16, "r²SCAN": 2.17, "rev-vdW-DF2": 2.19, "PBE0-D3(BJ)": 2.12}, "r²SCAN+rVV10": {"zero-point_energies_to_add_eV": {"before the top": 0.03, "top": 0.15, "products": 0.28}, "top's_imaginary_wavenumber_with_the_rest_of_the_film_held_per_cm": 1267, "bare_film": {"M's_neighbours_Å": "O 1.36, O 1.36, O 1.38", "X's_neighbours_Å": "B 1.36, Si 1.63", "angles_at_X_from_M_degrees": [125], "distances_Å": {"M–X": 1.36}, "Bader_charges": {"M": 2.42, "X": -1.61}, "gap_at_Γ_eV": {"r²SCAN+rVV10": 6.2, "PBE0-D3(BJ)": 8.24}}, "before the top": {"distances_Å": {"M–X": 1.36, "M–Y": 3.74, "Y–H": 0.75, "X–H": 3.41}, "Bader_charges": {"M": 2.42, "X": -1.61, "Y": 0.0, "H": 0.0}, "Y's_neighbours_Å": "H 0.75", "gap_at_Γ_eV": {"r²SCAN+rVV10": 6.24, "PBE0-D3(BJ)": 8.29}}, "top": {"distances_Å": {"M–X": 1.58, "M–Y": 1.36, "Y–H": 1.09, "X–H": 1.2}, "Bader_charges": {"M": 2.36, "X": -1.5, "Y": -0.52, "H": 0.48}, "gap_at_Γ_eV": {"r²SCAN+rVV10": 5.99, "PBE0-D3(BJ)": 7.85}}, "products": {"distances_Å": {"M–X": 1.65, "M–Y": 1.21, "Y–H": 2.66, "X–H": 0.98}, "Bader_charges": {"M": 2.27, "X": -1.49, "Y": -0.64, "H": 0.68}, "Y's_neighbours_Å": "B 1.21", "gap_at_Γ_eV": {"r²SCAN+rVV10": 5.46, "PBE0-D3(BJ)": 7.35}}, "atoms_about_M_at_the_top_Å": "B(M) 0.00 0.00 0.00; H(Y) 1.24 0.47 0.33; O 0.07 -1.36 -0.31; O -0.93 0.48 0.93; H(H) 0.98 0.87 -0.65; O(X) -0.01 0.84 -1.33; B -2.09 -0.12 1.31; Si 1.26 -2.23 0.33; Si -0.66 2.36 -1.41; O 1.62 -1.62 1.78; O -2.30 -1.46 1.18; O 0.25 3.27 -0.45; O -2.20 2.33 -0.98; O -0.44 2.89 -2.91; O 1.50 1.35 -3.77", "rates": {"25 °C": {"log10_prefactor_per_s": 8.5, "log10_rate_once_there_per_s": -28.1, "log10_rate_at_1_bar_per_s": -29.6, "its_range_over_the_methods": [-30.9, -28.5], "free_energy_of_reaction_eV": 1.48}, "400 °C": {"log10_prefactor_per_s": 8.7, "log10_rate_once_there_per_s": -7.5, "log10_rate_at_1_bar_per_s": -9.6, "its_range_over_the_methods": [-10.2, -9.1], "free_energy_of_reaction_eV": 1.97}, "900 °C": {"log10_prefactor_per_s": 8.6, "log10_rate_once_there_per_s": -0.7, "log10_rate_at_1_bar_per_s": -2.8, "its_range_over_the_methods": [-3.1, -2.5], "free_energy_of_reaction_eV": 2.63}}}}, {"cell": 1, "atoms_M_and_X": [37, 55], "chosen_for": "a low top", "outcome": "The path has one saddle.", "over_the_free_gas_and_the_bare_film_eV": {"before the top": {"r²SCAN+rVV10": -0.07, "r²SCAN": 0.01, "rev-vdW-DF2": -0.05, "PBE0-D3(BJ)": -0.08}, "top": {"r²SCAN+rVV10": 1.79, "r²SCAN": 1.87, "rev-vdW-DF2": 1.76, "PBE0-D3(BJ)": 1.74}, "products": {"r²SCAN+rVV10": 0.66, "r²SCAN": 0.75, "rev-vdW-DF2": 0.71, "PBE0-D3(BJ)": 0.6}}, "barrier_eV": {"r²SCAN+rVV10": 1.86, "r²SCAN": 1.86, "rev-vdW-DF2": 1.8, "PBE0-D3(BJ)": 1.82}, "r²SCAN+rVV10": {"zero-point_energies_to_add_eV": {"before the top": 0.08, "top": 0.13, "products": 0.25}, "top's_imaginary_wavenumber_with_the_rest_of_the_film_held_per_cm": 1258, "bare_film": {"M's_neighbours_Å": "O 1.36, O 1.37, O 1.37", "X's_neighbours_Å": "B 1.37, Si 1.63", "angles_at_X_from_M_degrees": [124], "distances_Å": {"M–X": 1.37}, "Bader_charges": {"M": 2.43, "X": -1.62}, "gap_at_Γ_eV": {"r²SCAN+rVV10": 6.2, "PBE0-D3(BJ)": 8.24}}, "before the top": {"distances_Å": {"M–X": 1.37, "M–Y": 2.72, "Y–H": 0.75, "X–H": 2.73}, "Bader_charges": {"M": 2.43, "X": -1.62, "Y": -0.02, "H": 0.02}, "Y's_neighbours_Å": "H 0.75", "gap_at_Γ_eV": {"r²SCAN+rVV10": 6.25, "PBE0-D3(BJ)": 8.3}}, "top": {"distances_Å": {"M–X": 1.63, "M–Y": 1.37, "Y–H": 1.05, "X–H": 1.22}, "Bader_charges": {"M": 2.37, "X": -1.5, "Y": -0.51, "H": 0.48}, "gap_at_Γ_eV": {"r²SCAN+rVV10": 6.15, "PBE0-D3(BJ)": 8.04}}, "products": {"distances_Å": {"M–X": 2.4, "M–Y": 1.19, "Y–H": 2.54, "X–H": 0.97}, "Bader_charges": {"M": 2.27, "X": -1.45, "Y": -0.64, "H": 0.66}, "Y's_neighbours_Å": "B 1.19", "gap_at_Γ_eV": {"r²SCAN+rVV10": 6.12, "PBE0-D3(BJ)": 8.06}}, "atoms_about_M_at_the_top_Å": "B(M) 0.00 0.00 0.00; H(Y) -0.03 -1.36 -0.14; O -0.03 0.32 1.34; O -0.88 0.56 -0.91; H(H) 0.90 -1.06 -0.50; O(X) 1.52 -0.02 -0.60; Si -1.67 1.92 -1.27; Si -0.44 1.25 2.58; Si 2.06 0.78 -1.93; O 1.79 2.36 -1.69; O 1.24 0.29 -3.25; O -2.19 -3.31 0.55; B -1.64 -3.79 -0.60; O 3.63 0.48 -2.12", "rates": {"25 °C": {"log10_prefactor_per_s": 10.9, "log10_rate_once_there_per_s": -20.5, "log10_rate_at_1_bar_per_s": -24.9, "its_range_over_the_methods": [-26.3, -24.2], "free_energy_of_reaction_eV": 1.2}, "400 °C": {"log10_prefactor_per_s": 10.9, "log10_rate_once_there_per_s": -3.0, "log10_rate_at_1_bar_per_s": -7.5, "its_range_over_the_methods": [-8.1, -7.1], "free_energy_of_reaction_eV": 1.64}, "900 °C": {"log10_prefactor_per_s": 10.8, "log10_rate_once_there_per_s": 2.8, "log10_rate_at_1_bar_per_s": -1.5, "its_range_over_the_methods": [-1.9, -1.3], "free_energy_of_reaction_eV": 2.23}}}}, {"cell": 2, "atoms_M_and_X": [37, 54], "chosen_for": "being typical", "outcome": "The path has one saddle.", "over_the_free_gas_and_the_bare_film_eV": {"before the top": {"r²SCAN+rVV10": -0.09, "r²SCAN": 0.0, "rev-vdW-DF2": -0.09, "PBE0-D3(BJ)": -0.11}, "top": {"r²SCAN+rVV10": 2.03, "r²SCAN": 2.13, "rev-vdW-DF2": 1.97, "PBE0-D3(BJ)": 2.0}, "products": {"r²SCAN+rVV10": 0.97, "r²SCAN": 1.07, "rev-vdW-DF2": 0.93, "PBE0-D3(BJ)": 0.94}}, "barrier_eV": {"r²SCAN+rVV10": 2.12, "r²SCAN": 2.13, "rev-vdW-DF2": 2.06, "PBE0-D3(BJ)": 2.11}, "r²SCAN+rVV10": {"zero-point_energies_to_add_eV": {"before the top": 0.04, "top": 0.13, "products": 0.26}, "top's_imaginary_wavenumber_with_the_rest_of_the_film_held_per_cm": 1316, "bare_film": {"M's_neighbours_Å": "O 1.36, O 1.36, O 1.37", "X's_neighbours_Å": "B 1.36, Si 1.60", "angles_at_X_from_M_degrees": [149], "distances_Å": {"M–X": 1.36}, "Bader_charges": {"M": 2.44, "X": -1.63}, "gap_at_Γ_eV": {"r²SCAN+rVV10": 6.21, "PBE0-D3(BJ)": 8.25}}, "before the top": {"distances_Å": {"M–X": 1.36, "M–Y": 3.24, "Y–H": 0.74, "X–H": 2.79}, "Bader_charges": {"M": 2.44, "X": -1.64, "Y": -0.01, "H": 0.01}, "Y's_neighbours_Å": "H 0.74", "gap_at_Γ_eV": {"r²SCAN+rVV10": 6.27, "PBE0-D3(BJ)": 8.32}}, "top": {"distances_Å": {"M–X": 1.6, "M–Y": 1.39, "Y–H": 1.07, "X–H": 1.19}, "Bader_charges": {"M": 2.36, "X": -1.52, "Y": -0.53, "H": 0.5}, "gap_at_Γ_eV": {"r²SCAN+rVV10": 6.17, "PBE0-D3(BJ)": 8.04}}, "products": {"distances_Å": {"M–X": 2.28, "M–Y": 1.2, "Y–H": 2.66, "X–H": 0.97}, "Bader_charges": {"M": 2.25, "X": -1.46, "Y": -0.65, "H": 0.66}, "Y's_neighbours_Å": "B 1.20", "gap_at_Γ_eV": {"r²SCAN+rVV10": 6.08, "PBE0-D3(BJ)": 8.0}}, "atoms_about_M_at_the_top_Å": "B(M) 0.00 0.00 0.00; O 0.62 0.08 -1.23; H(Y) -0.36 -1.32 0.26; O -1.05 0.87 0.28; H(H) 0.40 -1.08 0.99; O(X) 1.02 -0.09 1.23; Si -2.53 0.40 0.75; Si 1.62 -0.91 -2.01; Si 2.48 0.30 1.82; O -2.34 -0.60 2.01; O 3.44 1.02 0.72; O 2.27 1.35 3.03; O 3.18 -1.04 2.37", "rates": {"25 °C": {"log10_prefactor_per_s": 9.5, "log10_rate_once_there_per_s": -26.4, "log10_rate_at_1_bar_per_s": -29.0, "its_range_over_the_methods": [-30.6, -28.0], "free_energy_of_reaction_eV": 1.52}, "400 °C": {"log10_prefactor_per_s": 9.5, "log10_rate_once_there_per_s": -6.4, "log10_rate_at_1_bar_per_s": -9.3, "its_range_over_the_methods": [-10.0, -8.9], "free_energy_of_reaction_eV": 1.99}, "900 °C": {"log10_prefactor_per_s": 9.3, "log10_rate_once_there_per_s": 0.2, "log10_rate_at_1_bar_per_s": -2.6, "its_range_over_the_methods": [-3.0, -2.3], "free_energy_of_reaction_eV": 2.61}}}}, {"cell": 3, "atoms_M_and_X": [34, 96], "chosen_for": "being typical", "outcome": "The path has one saddle. M and X stay bonded in the products.", "over_the_free_gas_and_the_bare_film_eV": {"before the top": {"r²SCAN+rVV10": 0.54, "r²SCAN": 0.64, "rev-vdW-DF2": 0.56, "PBE0-D3(BJ)": 0.54}, "top": {"r²SCAN+rVV10": 2.07, "r²SCAN": 2.18, "rev-vdW-DF2": 2.05, "PBE0-D3(BJ)": 2.0}, "products": {"r²SCAN+rVV10": 0.98, "r²SCAN": 1.09, "rev-vdW-DF2": 0.97, "PBE0-D3(BJ)": 0.91}}, "barrier_eV": {"r²SCAN+rVV10": 1.54, "r²SCAN": 1.54, "rev-vdW-DF2": 1.49, "PBE0-D3(BJ)": 1.47}, "r²SCAN+rVV10": {"zero-point_energies_to_add_eV": {"before the top": 0.14, "top": 0.16, "products": 0.29}, "top's_imaginary_wavenumber_with_the_rest_of_the_film_held_per_cm": 1383, "bare_film": {"M's_neighbours_Å": "O 1.37, O 1.37, O 1.37", "X's_neighbours_Å": "B 1.37, Si 1.61", "angles_at_X_from_M_degrees": [118], "distances_Å": {"M–X": 1.37}, "Bader_charges": {"M": 2.43, "X": -1.62}, "gap_at_Γ_eV": {"r²SCAN+rVV10": 6.21, "PBE0-D3(BJ)": 8.28}}, "before the top": {"distances_Å": {"M–X": 1.36, "M–Y": 3.58, "Y–H": 0.74, "X–H": 3.25}, "Bader_charges": {"M": 2.43, "X": -1.62, "Y": -0.01, "H": 0.01}, "Y's_neighbours_Å": "H 0.74", "gap_at_Γ_eV": {"r²SCAN+rVV10": 6.14, "PBE0-D3(BJ)": 8.21}}, "top": {"distances_Å": {"M–X": 1.58, "M–Y": 1.28, "Y–H": 1.1, "X–H": 1.19}, "Bader_charges": {"M": 2.35, "X": -1.54, "Y": -0.56, "H": 0.56}, "gap_at_Γ_eV": {"r²SCAN+rVV10": 6.16, "PBE0-D3(BJ)": 8.06}}, "products": {"distances_Å": {"M–X": 1.69, "M–Y": 1.18, "Y–H": 2.27, "X–H": 0.98}, "Bader_charges": {"M": 2.27, "X": -1.51, "Y": -0.64, "H": 0.7}, "Y's_neighbours_Å": "B 1.18", "gap_at_Γ_eV": {"r²SCAN+rVV10": 5.58, "PBE0-D3(BJ)": 7.47}}, "atoms_about_M_at_the_top_Å": "B(M) 0.00 0.00 0.00; H(Y) 0.55 -0.74 0.89; O 0.02 1.36 0.33; O -1.23 -0.55 -0.37; H(H) 1.22 -0.84 0.02; O(X) 1.13 -0.33 -1.05; B 0.55 1.80 1.49; Si -2.74 0.01 -0.33; O 1.08 0.94 2.42; Si 1.03 -0.11 -2.66; O -0.93 -0.71 2.99; O 0.25 -3.25 0.01; O -0.41 -0.56 -3.25; O 2.41 -2.09 0.99; O 1.21 1.50 -2.89; Si 0.30 0.16 3.60; Si 1.82 -3.44 0.29; O 2.23 -0.89 -3.40", "rates": {"25 °C": {"log10_prefactor_per_s": 12.1, "log10_rate_once_there_per_s": -13.8, "log10_rate_at_1_bar_per_s": -30.1, "its_range_over_the_methods": [-31.9, -28.9], "free_energy_of_reaction_eV": 1.58}, "400 °C": {"log10_prefactor_per_s": 12.1, "log10_rate_once_there_per_s": 0.6, "log10_rate_at_1_bar_per_s": -9.7, "its_range_over_the_methods": [-10.5, -9.2], "free_energy_of_reaction_eV": 2.07}, "900 °C": {"log10_prefactor_per_s": 11.9, "log10_rate_once_there_per_s": 5.3, "log10_rate_at_1_bar_per_s": -2.8, "its_range_over_the_methods": [-3.3, -2.6], "free_energy_of_reaction_eV": 2.72}}}}, {"cell": 3, "atoms_M_and_X": [35, 82], "chosen_for": "low products", "outcome": "The path has one saddle. The products' lowest form is 0.10 eV under the path's own end.", "over_the_free_gas_and_the_bare_film_eV": {"before the top": {"r²SCAN+rVV10": -0.1, "r²SCAN": -0.03, "rev-vdW-DF2": -0.13, "PBE0-D3(BJ)": -0.12}, "top": {"r²SCAN+rVV10": 1.89, "r²SCAN": 1.97, "rev-vdW-DF2": 1.83, "PBE0-D3(BJ)": 1.85}, "products": {"r²SCAN+rVV10": 0.36, "r²SCAN": 0.44, "rev-vdW-DF2": 0.36, "PBE0-D3(BJ)": 0.31}}, "barrier_eV": {"r²SCAN+rVV10": 1.98, "r²SCAN": 2.0, "rev-vdW-DF2": 1.96, "PBE0-D3(BJ)": 1.97}, "r²SCAN+rVV10": {"zero-point_energies_to_add_eV": {"before the top": 0.02, "top": 0.12, "products": 0.27}, "top's_imaginary_wavenumber_with_the_rest_of_the_film_held_per_cm": 1315, "bare_film": {"M's_neighbours_Å": "O 1.35, O 1.37, O 1.38", "X's_neighbours_Å": "B 1.37, B 1.38", "angles_at_X_from_M_degrees": [130], "distances_Å": {"M–X": 1.38}, "Bader_charges": {"M": 2.43, "X": -1.63}, "gap_at_Γ_eV": {"r²SCAN+rVV10": 6.21, "PBE0-D3(BJ)": 8.28}}, "before the top": {"distances_Å": {"M–X": 1.38, "M–Y": 3.69, "Y–H": 0.75, "X–H": 2.83}, "Bader_charges": {"M": 2.43, "X": -1.63, "Y": 0.0, "H": 0.01}, "Y's_neighbours_Å": "H 0.75", "gap_at_Γ_eV": {"r²SCAN+rVV10": 6.26, "PBE0-D3(BJ)": 8.35}}, "top": {"distances_Å": {"M–X": 1.62, "M–Y": 1.37, "Y–H": 1.07, "X–H": 1.2}, "Bader_charges": {"M": 2.36, "X": -1.52, "Y": -0.52, "H": 0.5}, "gap_at_Γ_eV": {"r²SCAN+rVV10": 6.09, "PBE0-D3(BJ)": 7.98}}, "products": {"distances_Å": {"M–X": 2.69, "M–Y": 1.2, "Y–H": 3.21, "X–H": 0.97}, "Bader_charges": {"M": 2.24, "X": -1.44, "Y": -0.62, "H": 0.65}, "Y's_neighbours_Å": "B 1.20", "gap_at_Γ_eV": {"r²SCAN+rVV10": 6.18, "PBE0-D3(BJ)": 8.12}}, "atoms_about_M_at_the_top_Å": "B(M) 0.00 0.00 0.00; H(Y) 0.25 -0.95 -0.96; O -1.36 0.17 0.17; O 0.78 1.14 -0.18; H(H) 0.58 -1.38 -0.04; O(X) 0.73 -0.96 1.08; B 0.37 -1.29 2.38; Si 2.15 1.64 0.50; Si -2.84 -0.36 -0.15; O -0.93 -1.50 2.71; O 2.16 1.41 2.10; O 1.32 -1.42 3.33", "rates": {"25 °C": {"log10_prefactor_per_s": 8.6, "log10_rate_once_there_per_s": -25.0, "log10_rate_at_1_bar_per_s": -26.4, "its_range_over_the_methods": [-27.8, -25.5], "free_energy_of_reaction_eV": 0.92}, "400 °C": {"log10_prefactor_per_s": 8.6, "log10_rate_once_there_per_s": -6.2, "log10_rate_at_1_bar_per_s": -8.1, "its_range_over_the_methods": [-8.7, -7.7], "free_energy_of_reaction_eV": 1.37}, "900 °C": {"log10_prefactor_per_s": 8.5, "log10_rate_once_there_per_s": -0.1, "log10_rate_at_1_bar_per_s": -1.9, "its_range_over_the_methods": [-2.2, -1.7], "free_energy_of_reaction_eV": 1.97}}}}], "run_times": ["r²SCAN+rVV10 relaxation of the film alone, in VASP, 3 runs (110 atoms): 258 to 313 s each on 16 vCPUs (AMD EPYC).", "a search for the reaction's paths with the learned potential PET-MAD and D3(BJ), 3 runs (112 atoms): 4,136 to 4,489 s each on 8 vCPUs (AMD EPYC).", "r²SCAN+rVV10 search for the saddle and its two sides, in VASP, with the learned potential PET-MAD choosing the steps, 6 runs (112 atoms): 1,796 to 2,740 s each on 16 vCPUs (AMD EPYC).", "r²SCAN+rVV10 relaxation of the products, in VASP, with the learned potential PET-MAD choosing the steps, 6 runs (112 atoms): 185 to 330 s each on 16 vCPUs (AMD EPYC, Intel Xeon).", "single points in r²SCAN+rVV10, then rev-vdW-DF2, then r²SCAN, then PBE0-D3(BJ), in VASP, 22 runs (2 to 112 atoms): 162 to 1,712 s each on 16 vCPUs (AMD EPYC, Intel Xeon).", "r²SCAN+rVV10 vibrations of the reacting atoms, by finite differences, in VASP, 24 runs (110 to 112 atoms): 545 to 1,833 s each on 16 vCPUs (AMD EPYC, Intel Xeon).", "r²SCAN+rVV10 single points with no spin, opposed spins and as a triplet, in VASP, 12 runs (112 atoms): 457 to 1,807 s each on 16 vCPUs (AMD EPYC, Intel Xeon).", "r²SCAN+rVV10 relaxation of the film once the gas is taken out, in VASP, with the learned potential PET-MAD choosing the steps, 6 runs (110 atoms): 174 to 459 s each on 16 vCPUs (AMD EPYC, Intel Xeon).", "r²SCAN+rVV10 relaxation and vibrations of the free gas, in VASP (2 atoms): 198 s on 16 vCPUs (AMD EPYC)."]}